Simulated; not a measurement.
{"formula": "Y2IrAu3Ga4", "space_group": "P-4m2", "property": "electric field gradients and quadrupole couplings", "method": {"name": "r²SCAN", "program": "dft", "known_error": "These runs use's own PAW data, which differ from the ground state's."}, "notes": ["The gradients are for atoms at rest. Vzz is the tensor's principal value of largest size. A coupling is the size of eQVzz/h, for the isotope's tabulated quadrupole moment Q (Stone, IAEA, INDC(NDS)-0833, 2021). A site's number counts its element's sites in the structure's order.", "Spin–orbit coupling is left out, which can move the gradients at and beside Ir and Au. In our tests it moved some heavy elements' by next to nothing, and Bi's in Bi₂Se₃ by over half."], "caution": "Some of these results are doubtful; see the notes after them.", "structure": {"cell": {"a": 4.13, "c": 11.083}, "sites": [["Y", "2g", 0, 0.5, 0.2408], ["Ir", "1a", 0, 0, 0], ["Au", "1b", 0.5, 0.5, 0], ["Au", "2g", 0, 0.5, 0.6437], ["Ga", "1c", 0.5, 0.5, 0.5], ["Ga", "1d", 0, 0, 0.5], ["Ga", "2g", 0, 0.5, 0.8676]], "relaxed_in": "r²SCAN", "starting_structure": "a calculated one from the Alexandria database"}, "values": {"sites": {"Y": {"Vzz_1e21_V_per_m2": 2.8, "asymmetry": 0.43}, "Ir": {"Vzz_1e21_V_per_m2": -11.8, "asymmetry": 0.0, "isotope": "191Ir", "quadrupole_coupling_size_MHz": 232, "highest_NQR_line_MHz": 116}, "Au1": {"Vzz_1e21_V_per_m2": 6.73, "asymmetry": 0.0, "Vzz_axis": "along c", "isotope": "197Au", "quadrupole_coupling_size_MHz": 89.1, "highest_NQR_line_MHz": 44.5}, "Au2": {"Vzz_1e21_V_per_m2": -5.39, "asymmetry": 0.45, "Vzz_axis": "along c (towards a neighbouring Ga)", "isotope": "197Au", "quadrupole_coupling_size_MHz": 71.3, "highest_NQR_line_MHz": 36.8}, "Ga1": {"Vzz_1e21_V_per_m2": -3.01, "asymmetry": 0.0, "isotope": "69Ga", "quadrupole_coupling_size_MHz": 12.4, "highest_NQR_line_MHz": 6.22}, "Ga2": {"Vzz_1e21_V_per_m2": -3.07, "asymmetry": 0.0, "isotope": "69Ga", "quadrupole_coupling_size_MHz": 12.7, "highest_NQR_line_MHz": 6.34}, "Ga3": {"Vzz_1e21_V_per_m2": 4.56, "asymmetry": 0.14, "isotope": "69Ga", "quadrupole_coupling_size_MHz": 18.8, "highest_NQR_line_MHz": 9.45}}}, "ground_state": {"method": "r²SCAN", "program": "dft", "energy_above_hull_meV_per_atom": 67, "magnetic_order": "none"}, "notes_on_the_results": {"notes": ["At Au2, a coarser mesh of k-points changes the gradient by 6%.", "By Löwdin's projections in the DFT code, Au1's d orbitals hold 9.51 electrons, and dxy + dx²−y² − (dxz + dyz)/2 − dz² is −0.03, with z along the axis of Vzz; Au2's d orbitals hold 9.53 electrons, and dxy + dx²−y² − (dxz + dyz)/2 − dz² is +0.02, with z along the axis of Vzz. These counts move charge from anions to cations, so they compare only between sites with like neighbours, and to about 0.03 electron. A positive imbalance makes Vzz more positive, but uneven p orbitals, which aren't counted, often outweigh it.", "The gradient at Au1 and Au2 is less sure than the known error says. Those of linear gold(I) were 11 to 38% too small, and those of square-planar gold(III) up to 1.9 mm/s off, most of all where the measured one is near zero.", "The gradient at Ir is less sure than the known error says.", "At Y, Ir, Ga1, Ga2 and Ga3, a coarser mesh of k-points may change the gradient by up to a quarter, or by 0.04 × 10²¹ V/m² where it is small."]}, "run_times": {"this_property": ["r²SCAN single point with electric field gradients (10 atoms, 1,960 k-points): 3.5 min on 4 vCPUs (Intel Xeon).", "r²SCAN single point with electric field gradients on a coarser k-mesh as a check (10 atoms, 968 k-points): 43 s on 4 vCPUs (Intel Xeon).", "r²SCAN single point (10 atoms, 432 k-points): 54 s on 4 vCPUs (Intel Xeon).", "Together these used 21 vCPU-minutes."]}}